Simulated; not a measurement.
{"formula": "Zr2WB6", "space_group": "P6/mmm", "property": "optical response and colour of a metal", "method": {"name": "r²SCAN", "program": "dft", "known_error": "In our tests on 21 metals, its reflectance near 633 nm missed the measured one by 4 percentage points in the median, but by 19 to 28 in copper, TiN and AuAl₂, and in an earlier test by 38 in VN."}, "notes": ["The spectrum is that of independent particles, without local fields or spin–orbit coupling. The free electrons' damping isn't calculated, but taken as 0.1 eV. The transitions between bands are smeared by 0.1 eV, and their lifetimes, which would smooth peaks and dips, are left out.", "A reflectance is a flat surface's at normal incidence, and the colour is that of its mirror reflection in daylight. They and ε are means over polarisations. The film is free-standing and has that mean ε, and the sunlight is AM1.5G. The sphere is far smaller than the wavelength, and a value for a range is a mean over photon energy.", "These are the figures of the magnetic order that is given, and can change much with that order. The plasma energy and colour can be far off if the moments are false.", "The lowest plasmon is taken as the first energy at which ε₁ rises through zero with an ε₂ under 2, or under 5 if that zero is sharp. The strongest peak of energy loss can lie far higher. Over 8 eV ε₁ often grazes zero, so the plasmon can be many eV wide, and another zero could have counted. Its energy hasn't been tested against measurement.", "The remaining notes are on the crystal's structure and ground state.", "The magnetic orders were compared without spin–orbit coupling, which is strong on W, and can change which is lowest.", "r²SCAN can give a metal moments that are too large, or that the real one lacks, and can choose the wrong order."], "caution": "The crystal's structure or ground state is in some doubt; see the notes after the results.", "values": {"unscreened_plasma_energy_of_free_electrons_eV": 6.43, "least_unscreened_plasma_energy_over_polarisations_eV": 6.33, "polarisation_of_plasmon_and_onset": "none, as they are those of the mean ε", "lowest_plasmon_eV": 21.99, "interband_onset_eV": null, "reflectance_percent": {"450 nm": 41, "550 nm": 51, "633 nm": 56, "650 nm": 58}, "permittivity_at_633_nm": {"ε1": -4.6, "ε2": 14}, "interband_ε2": {"0.5 eV": 56, "0.75 eV": 35, "1 eV": 29, "1.25 eV": 26, "1.5 eV": 18, "2 eV": 13, "3 eV": 13, "5 eV": 10}, "plasmonic_quality_−ε1/ε2_at_633_nm": 0.34, "colour_CIELAB": {"L*": 76, "a*": 3, "b*": 9, "C*": 10}, "sunlight_absorbed_by_an_opaque_piece_percent": 36, "daylight_through_a_10_nm_film_percent": 34, "width_of_hyperbolic_range_eV": 0.0, "absorption_of_a_small_sphere_in_water_um2_per_um3": {"400 to 700 nm": 19, "700 to 1350 nm": 4.8}, "mean_interband_ε2_from_800_to_2500_nm": 31}, "structure": {"cell": {"a": 5.379, "c": 3.487}, "sites": [["Zr", "2c", "1/3", "2/3", 0], ["W", "1a", 0, 0, 0], ["B", "6k", 0.3278, 0, 0.5]], "relaxed_in": "r²SCAN", "starting_structure": "a calculated one from the Alexandria database"}, "ground_state": {"method": "r²SCAN", "program": "dft", "energy_above_hull_meV_per_atom": 99, "magnetic_order": "ferromagnetic", "kind_of_order_is_decided_in_this_method": false}, "notes_on_the_results": {"notes": ["The free electrons' plasma energy is 6.43 eV (6.5 across c and 6.3 along c). The mean ε₁ first rises through zero at 2.44 eV, but with an ε₂ of 11 that is too damped to count as a plasmon. The lowest zero that is sharp, or has little loss, is the plasmon at 21.99 eV.", "Up to 8 eV, the mean ε₂ of the transitions between bands has a local peak of 13 at 3.1 eV. It is already over 1 at 0.3 eV, the lowest energy that is looked at, so no onset is given. A clear window, in which it stays under 1 just above the plasmon, is looked for only where the plasmon lies under 5 eV.", "At 633 nm, depending on the polarisation, it reflects 57% across c and 54% along c, a contrast of 3 points.", "The absorption of a small sphere of it in water has no strong, clear peak between 0.5 and 5 eV, but rises to 40 μm² per μm³ by 5 eV. The sphere's plasmon needs ε₁ near −3.5 and a small ε₂.", "From 5.73 eV to 6.74 eV, ε₁ is negative for one polarisation and positive for another, and that is the widest of several such stretches. But to count as hyperbolic it has to be larger in size than ε₂ in both, and no such range is 0.05 eV wide. Within that stretch it comes nearest at 6.04 eV, where ε is 2.1 + 9.9i across c and −1.8 + 9.4i along c.", "The remaining notes are on the crystal's structure and ground state.", "The magnetic order is undecided, since the lowest states are too close to rank with confidence."]}, "run_times": {"this_property": ["r²SCAN single point with independent-particle optics (9 atoms, 1,400 k-points, 77 bands, k·p interpolation between the k-points, spin-polarised): 2.5 min on 4 vCPUs (Intel Xeon)."]}}